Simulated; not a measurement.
{"formula": "CdSnAsP", "space_group": "R3m", "property": "surface energy and work function", "of": {"face": "(1 0 -1 1)", "terminations": ["half a plane of Cd, with As at 0.48 Å beneath it as cut", "half a plane of Cd, with P at 1.30 Å beneath it as cut"]}, "method": {"name": "r²SCAN+rVV10 on a slab", "program": "dft", "known_error": "In our r²SCAN tests, work functions were 0.2 eV too low on average and up to 0.7 (37 faces of 16 crystals), and five elements' mean surface energies within 21% of measurement; compounds' are untested."}, "notes": ["The surface stress is rough: in our test on one face of a metal, it went from 0.8 to 1.9 N/m with the mesh and the thickness.", "The cut leaves half of one plane on each side, and a face that ends in a whole plane can have very different values.", "The cut breaks 5.1 Cd–P (2.51 Å), 3.4 Sn–As (2.69 Å) and 1.7 Cd–As (2.76 Å) bonds per nm², for the two new faces together.", "The slab's two sides differ, so its energy and stress are their means, and any pair of numbers is in the order of the terminations.", "The slab is bare and stoichiometric. A learned potential (PET-OMat) chose its cut and starting positions, from which r²SCAN+rVV10 relaxed it, with its middle held. A reconstruction may have been missed, and no other thickness was tried.", "The values leave out spin–orbit coupling."], "caution": "Some of these results are doubtful; see the notes after them.", "values": {"mean_surface_energy_J_per_m2": 0.85, "work_function_eV": [4.79, 4.89], "mean_tensile_surface_stress_averaged_over_directions_N_per_m": 0.9, "outer_atoms_move_out_from_slab_middle_A": [{"Cd": -0.85}, {"Cd": -0.97}]}, "structure": {"cell": {"a": 4.238, "c": 20.658}, "sites": [["Cd", "3a", 0, 0, 0], ["Sn", "3a", 0, 0, 0.4784], ["As", "3a", 0, 0, 0.8662], ["P", "3a", 0, 0, 0.3597]], "relaxed_in": "r²SCAN+rVV10", "starting_structure": "a calculated one from the Alexandria database", "slab": {"atoms": 32, "thickness_A": 14.5, "surface_cell": {"a": 7.31, "b": 8.48, "gamma": 73.1}}}, "ground_state": {"method": "r²SCAN+rVV10", "program": "dft", "energy_above_hull_meV_per_atom": 48, "magnetic_order": "none"}, "notes_on_the_results": {"notes": ["Relaxing forms new As–P bonds of 2.30 Å.", "It moves As atoms by up to 1.2 Å, so the values are of a face that has rearranged, and may no longer end as it was cut.", "Another cut of this face gives 0.9 J/m², as the mean of its two sides.", "Another cut of this face gives 0.89 J/m², as the mean of its two sides.", "The remaining notes are on the crystal's structure and ground state.", "Another structure of this formula, one from OQMD in space group Cc, lies 46 meV per atom below the crystal.", "The ground state's bands, in r²SCAN+rVV10, touch or overlap only slightly, and that functional can close a real gap."]}, "run_times": {"this_property": ["The learned potential PET-OMat, first guess at the structure, which DFT may not use (4 atoms): 9 s on 4 vCPUs (AMD EPYC).", "The learned potential PET-OMat, screening and relaxations of candidate slabs, 3 runs (at most 112 atoms): from 47 s (1 face) to 3.1 min (12 faces) on 16 vCPUs, summing to 5.0 min.", "r²SCAN+rVV10 relaxation in a fixed cell, 6 runs (cell with vacuum): from 10 s (8 atoms, 81 k-points, 5 steps) to 3.4 min (40 atoms, 25 k-points, 10 steps) on 16 vCPUs, summing to 10 min.", "r²SCAN+rVV10 single point, 3 runs: from 19 s (8 atoms, 169 k-points, cell with vacuum) to 89 s (4 atoms, 1,976 k-points) on 4 vCPUs (AMD EPYC), summing to 2.6 min.", "r²SCAN+rVV10 single point, 8 runs: from 35 s (8 atoms, 936 k-points) to 2.6 min (40 atoms, 56 k-points, cell with vacuum) on 16 vCPUs (AMD EPYC), summing to 11 min.", "Together these used 7.0 vCPU-hours.", "These runs were for 6 cuts of its faces together."]}}